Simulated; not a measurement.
{"formula": "VCoAl2", "space_group": "P4/mmm", "property": "magnetic ground state among collinear orders", "method": {"name": "r²SCAN", "program": "our DFT code", "known_error": "On metals of V to Ni other than oxides and halides in our tests, it told rightly whether a magnet has a net moment or is an antiferromagnet in 82 of 96, made strong magnets' net moments 14% too large on average, and gave moments to 13 of 22 that have no magnetic order. Its competing phases and elements may have used any of our builds. Put on one zero, their energies agreed within 0.13 meV per atom in nine of ten, but about one magnetic run in fifty ended in another state."}, "notes": ["The moments are spins alone, and a site's is that within a sphere whose radius is about 0.4 of its atom's shortest bond.", "r²SCAN puts the magnetic metals Cr, Fe and Co too low in energy beside many of their compounds, so one that has been made can seem unstable, most of all where that element is among its competing phases.", "Plain r²SCAN's moments in the antiferromagnetic metals that we tested were about right where the measured ones are large, but 1 to 2 μB too high where those are about 2 μB or less. Plain r²SCAN also gives moments, small or large, to many metals that have no magnetic order."], "caution": "Some of these results are doubtful; see the notes after them.", "structure": {"cell": {"a": 2.771, "c": 6.628}, "sites": [["V", "1a", 0, 0, 0], ["Co", "1b", 0, 0, 0.5], ["Al", "2h", 0.5, 0.5, 0.2833]], "relaxed_in": "r²SCAN", "starting_structure": "a calculated one from the Alexandria database"}, "values": {"magnetic_order": "antiferromagnetic", "kind_of_order_is_decided_in_this_method": true, "net_moment_μB_per_formula_unit": 0.0, "site_moments_μB": {"Co": [0.5, -0.5]}, "list_of_orders": [{"order": "the ground state's order (spins opposed in half of the Co–Co pairs at 2.76 Å and all at 6.66 Å)", "energy_meV_per_magnetic_atom": -3.8}, {"order": "spins opposed in half of the Co–Co pairs at 2.76 Å and half at 6.66 Å", "energy_meV_per_magnetic_atom": -2.0}, {"order": "spins opposed in all of the V–V pairs at 2.76 Å (0.7 μB on V and 0.1 μB on Co)", "energy_meV_per_magnetic_atom": -0.9}, {"order": "no moments", "energy_meV_per_magnetic_atom": 0}]}, "ground_state": {"method": "r²SCAN", "program": "our DFT code", "energy_above_hull_meV_per_atom": 53}, "repeats": [{"of": "relaxation and ground state", "report": ["VASP relaxed VCoAl₂ again in r²SCAN, from our DFT code's structure but with its own starting spins, with VASP's own PAW files and energies of the elements. Our DFT code's values are in brackets.", "It has space group P4/mmm, with a = 2.773 Å (2.771 Å), c = 6.608 Å (6.628 Å), and no atom shifted by more than 0.002 Å within the cell.", "Formation energy: −0.393 eV per atom (−0.391).", "Volume: 12.70 Å³ per atom (12.72).", "Gap: 0.00 eV (0.00).", "Net moment: 0.00 μB per formula unit (0.00).", "Largest site moment: 0.50 μB (0.50).", "Magnetism: undecided, since the lowest states are too close to rank with confidence. The results here are for one of them, which is antiferromagnetic, with no net moment. Spins are opposed in half of the Co–Co pairs at 2.77 Å and in half of the V–V pairs at 2.77 Å. The spins form alternating (102) layers, 2.1 Å apart. The moments within atomic spheres, whose radii are about 0.4 of each atom's shortest bond and so grow with it, are V ±0.28, Co ±0.50 μB. DFT often gives a metal weak moments that the real one lacks, so these may not be real.", "This is the lowest state found from nine collinear starts. On the structure relaxed from parallel spins, rougher runs with fewer k-points give the states these energies in meV per V or Co atom, by the share of pairs that are opposed: this order (half of V–V at 2.76 Å, half of Co–Co at 2.76 Å and none at 6.64 Å), −2.9; half of Co–Co at 2.76 Å and all at 6.64 Å (no moment on V), −2.3; parallel (0.1 μB on V and 0.3 μB on Co), −1.9; all of V–V at 2.76 Å (0.6 μB on V and 0.1 μB on Co), −0.4; no moments, 0. With each relaxed and with the full k-points, this state lies 2.1 meV per V or Co atom below the state without moments. The list leaves out further states, from −1.5 up.", "This order strains the crystal by up to 0.4%, which is averaged out in the structure above.", "The second code searched the magnetic orders by itself, so its value may be for other orders than the first code's. It also counts other atoms as magnetic, so its value is given for each of those that the first counts."], "run_times": {"this_calculation": ["VASP, r²SCAN single point, 12 runs (light settings): from 40 s (4 atoms, 432 k-points) to 37 min (16 atoms, 128 k-points, spin-polarised) on 4 vCPUs (AMD EPYC), summing to 2.1 h.", "VASP, r²SCAN single point (8 atoms, 1,176 k-points, spin-polarised): 17 min on 16 vCPUs (AMD EPYC).", "The learned potential PET-OMat, finite-difference Hessian to precondition DFT's relaxation, 10 runs: from 8 s to 13 s (both of those: 4 atoms) on 4 vCPUs (AMD EPYC), summing to 1.8 min.", "VASP, r²SCAN relaxation, 6 runs (4 atoms, 384 k-points, spin-polarised): from 2.9 min (2 steps) to 7.5 min (3 steps) on 4 vCPUs (AMD EPYC), summing to 28 min.", "VASP, r²SCAN relaxation, 4 runs: from 2.2 min (4 atoms, 2,352 k-points, 2 steps) to 75 min (8 atoms, 1,176 k-points, spin-polarised, 6 steps) on 16 vCPUs (AMD EPYC), summing to 97 min.", "VASP, r²SCAN single point with band energies (8 atoms, 1,176 k-points, bands at 226 k-points, spin-polarised): 17 min on 16 vCPUs (Intel Xeon).", "Together these used 45 vCPU-hours."]}}], "notes_on_the_results": {"notes": ["By their coarse meshes of k-points, the list's energies can be several meV off.", "Spins are opposed in half of the Co–Co pairs at 2.77 Å and in all at 3.92 Å. The spins form alternating (101) layers, 2.6 Å apart. DFT often gives a metal weak moments that the real one lacks, so this one's may not be real.", "This is the lowest state found from nine collinear starts. The list's distances and energies, per Co, are from rougher runs with fewer k-points, on the structure relaxed from parallel spins. With the two compared states relaxed and with the full k-points, this state lies 5.4 meV per Co below the state without moments. The list leaves out further states, from −0.7 up.", "In its magnetic order, a distortion strains the crystal by up to 0.3%, which is averaged out in the structure that is given."]}}